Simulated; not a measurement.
{"formula": "Ba2BiF8", "space_group": "Imm2", "property": "magnetic ground state among collinear orders", "method": {"name": "r²SCAN", "program": "dft", "known_error": "On insulators without a U in our tests, it told rightly whether a magnet has a net moment or is an antiferromagnet in 124 of 135, missed measured ordered moments by 0.4 μB on average, and gave an order to 9 of 22 that really have none. Its competing phases and elements may have used any of our builds. Put on one zero, their energies agreed within 0.13 meV per atom in nine of ten, but about one magnetic run in fifty ended in another state."}, "notes": ["The moments are spins alone, and a site's is that within a sphere whose radius is about 0.4 of its atom's shortest bond.", "A label such as F1 counts that element's sites, in the structure's order.", "The values leave out spin–orbit coupling.", "The ground state's two gaps alone don't show whether spin–orbit coupling has inverted the bands."], "caution": "Some of these results are doubtful; see the notes after them.", "structure": {"cell": {"a": 5.611, "b": 13.117, "c": 4.569}, "sites": [["Ba", "4d", 0, 0.3181, 0], ["Bi", "2a", 0, 0, 0.1258], ["F", "4c", 0.2411, 0, 0.4866], ["F", "4d", 0, 0.2041, 0.4823], ["F", "8e", 0.246, 0.1196, 0.9986]], "relaxed_in": "r²SCAN", "starting_structure": "a calculated one from the Alexandria database"}, "values": {"magnetic_order": "antiferromagnetic", "kind_of_order_is_decided_in_this_method": true, "net_moment_μB_per_formula_unit": 0.0, "site_moments_μB": {"Bi": [0.13, -0.13], "F1": [0.08, -0.08], "F3": [0.13, -0.13]}, "list_of_orders": [{"order": "the ground state's order (spins opposed in all of the F1–F3 pairs at 2.82 Å, all of the F3–F3 pairs at 2.85 Å and half at 4.11 Å)", "energy_meV_per_magnetic_atom": -0.9}, {"order": "spins opposed in none of the F1–F3 pairs at 2.82 Å, all of the F3–F3 pairs at 2.85 Å and half at 4.11 Å", "energy_meV_per_magnetic_atom": -0.6}, {"order": "spins opposed in all of the F1–F3 pairs at 2.82 Å, none of the F3–F3 pairs at 2.85 Å and half at 4.11 Å", "energy_meV_per_magnetic_atom": -0.3}, {"order": "parallel spins", "energy_meV_per_magnetic_atom": 0}]}, "ground_state": {"method": "r²SCAN", "program": "dft", "energy_above_hull_meV_per_atom": 52}, "notes_on_the_results": {"notes": ["By their coarse meshes of k-points, the list's energies can be several meV off.", "Spins are parallel out to 2.76 Å, and opposed in all of the F1–F3 pairs at 2.82 Å and in all of the F3–F3 pairs at 2.85 Å. Each spin is spread over several atoms or lies between them. The spin density's absolute value adds up to 1.05 μB per formula unit, and the moments within atomic spheres, without their signs, to 0.81. The state that counts as parallel spins has a net moment of 1.00 μB per formula unit.", "This is the lowest state found from six collinear starts. The list's distances and energies, per magnetic atom, are from rougher runs with fewer k-points, on the structure relaxed from parallel spins. With the full k-points, and relaxed only where that promised a gain, this state lies 0.9 meV per magnetic atom below parallel spins. Relaxing this order promised next to no gain, so its structure is the one to which the parallel start relaxed. The list leaves out the starts that lost their opposed spins, or that were compared only on other k-points, and some higher states. The atoms that count as magnetic here are all of the Bi and 3/4 of the F.", "Where a spin is spread over several atoms, as here, the gap in r²SCAN was typically about half of HSE06's in our tests.", "By the formula's charges, its Bi has a partly filled s shell, so in the real crystal those ions may split into two valences, and have no moments. In our tests the lowest forms of BaBiO₃, SrBiO₃ and BiO₂ had two Bi sites and no moments."]}}